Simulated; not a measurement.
{"material": "amorphous Hf₀.₆La₀.₄O₁.₁N₀.₄₇ on GaN", "family": "amorphous insulators on GaN and silicon carbide", "design": {"channel": "GaN", "host": "Hf", "guest": "La", "share": 0.4, "nitrogen": 0.3}, "what": "one cell of amorphous Hf₀.₆La₀.₄O₁.₁N₀.₄₇", "formula": "Hf23La15N17O43", "method": "Quenched from the melt with the learned potential PET-MAD, which also gave the vibrations, and relaxed with its cell in r²SCAN (our DFT code). The gap with vibrations is from one snapshot, so its difference from the gap at rest is noisy. A gap is at Γ. It passes over one filled level for every 20 anions, and up to as many empty ones that are spread over fewer than ten atoms. The optical permittivity is from r²SCAN in VASP.", "check_against_measurements": {"summary": "Barriers for holes were compared with 18 photoemission values from three groups, mostly of simple oxides on GaN. A change of insulator within one group's values was 0.63 eV off, against 1.03 eV for predicting no change, but among the metal oxides alone it was hardly better than predicting no change. Barriers for electrons failed the same check (1.6 eV off, no better than no change), and oxynitrides, the interface's own dipole and the other properties are unchecked.", "properties": {"barrier for holes": {"bar": "missed, with an error in a change of 0.63 eV, where 0.5 was allowed and predicting no change gives 1.03", "least_change_taken_as_resolved": "0.65 eV"}}, "failed": {"barrier for electrons": "an error in a change of 1.63 eV, against a bar of 0.50 and 1.60 for predicting no change"}}, "known_limit": "Against 12 measured cases on GaN and SiC, ten of this method's conduction edges were within about 0.8 eV, as often high as low. MgO's was about 3 eV too low, and that of an oxide of Al and Ti 1.5 eV too high. So a change in the barrier for electrons between insulators was no better than predicting none.", "caveats": ["By our own rule, a cell is partly crystallised if its cations' strongest Bragg peak is over half a perfect crystal's. Glassy ones have 0.15 to 0.4 of it, and some lie between.", "The hybrid's gaps of these glasses can miss those of real films by about 2 eV either way. Silica's is 9.9 eV against a measured 8.9 (Afanas'ev and Stesmans, 2000), and MgO's barriers on GaN are 2.3 eV for holes and 0.1 for electrons, against a measured 1.2 and 2.8 (Supardan and colleagues, 2019)."], "quench_ps": 13.8, "partly_crystallised": false, "density_g_cm3": 7.934, "optical_permittivity_zz": 4.916, "gap_ev": {"r2scan": 3.166, "hse06": 3.971, "dielectric_dependent_pbe0": 4.349, "dielectric_dependent_pbe0_with_vibrations": 4.129}, "cations": {"Hf": {"anions_around": 5.609, "median_bond_angstrom": 2.116}, "La": {"anions_around": 6.667, "median_bond_angstrom": 2.516}}, "largest_force_left_ev_angstrom": 0.043, "structure_from_learned_potential": {"lattice_angstrom": [[11.403, 0.0, 0.0], [0.0, 11.403, 0.0], [0.0, 0.0, 11.403]], "sites_fractional": [["Hf", 0.121, 0.589, 0.5542], ["Hf", 0.5765, 0.9615, 0.4117], ["Hf", 0.8617, 0.1335, 0.0576], ["La", 0.3277, 0.5807, 0.995], ["La", 0.3188, 0.3441, 0.4894], ["O", 0.2094, 0.1989, 0.3953], ["N", 0.3294, 0.3131, 0.6986], ["Hf", 0.4555, 0.1259, 0.1505], ["O", 0.613, 0.5241, 0.1681], ["O", 0.7894, 0.3697, 0.4283], ["N", 0.1337, 0.4137, 0.5677], ["N", 0.8984, 0.1333, 0.8887], ["O", 0.0431, 0.2635, 0.7283], ["Hf", 0.6773, 0.941, 0.1579], ["O", 0.1089, 0.3255, 0.1185], ["O", 0.5517, 0.1448, 0.4491], ["O", 0.9422, 0.4614, 0.8874], ["O", 0.2538, 0.5651, 0.4338], ["La", 0.8307, 0.3028, 0.7758], ["N", 0.7464, 0.5884, 0.387], ["La", 0.1902, 0.9772, 0.0575], ["O", 0.9202, 0.8665, 0.4646], ["Hf", 0.6665, 0.6814, 0.2508], ["N", 0.4747, 0.9883, 0.2537], ["Hf", 0.0607, 0.0963, 0.7971], ["O", 0.7363, 0.5821, 0.9054], ["La", 0.1659, 0.6737, 0.2626], ["Hf", 0.4765, 0.8604, 0.9633], ["N", 0.5615, 0.7798, 0.3559], ["O", 0.191, 0.419, 0.923], ["O", 0.6343, 0.9454, 0.8856], ["O", 0.006, 0.6017, 0.3998], ["N", 0.1963, 0.1487, 0.9088], ["La", 0.5442, 0.886, 0.6967], ["N", 0.6862, 0.9735, 0.571], ["La", 0.7023, 0.2153, 0.3009], ["Hf", 0.8829, 0.6055, 0.7958], ["O", 0.1937, 0.5784, 0.7293], ["O", 0.4205, 0.2493, 0.9281], ["O", 0.0727, 0.9401, 0.8921], ["Hf", 0.1772, 0.3904, 0.7407], ["O", 0.3898, 0.6232, 0.217], ["O", 0.1901, 0.7732, 0.5735], ["O", 0.9005, 0.5134, 0.1499], ["Hf", 0.0433, 0.4718, 0.0404], ["Hf", 0.8917, 0.4932, 0.3234], ["La", 0.2396, 0.9558, 0.4879], ["Hf", 0.3365, 0.087, 0.8091], ["O", 0.5915, 0.3336, 0.6224], ["N", 0.9724, 0.1111, 0.4051], ["Hf", 0.6237, 0.1532, 0.6039], ["O", 0.7532, 0.7425, 0.7412], ["O", 0.0108, 0.3558, 0.3291], ["N", 0.4294, 0.0367, 0.9886], ["O", 0.9653, 0.6338, 0.6392], ["O", 0.9728, 0.733, 0.8628], ["La", 0.7203, 0.4247, 0.0306], ["Hf", 0.4925, 0.3273, 0.7802], ["La", 0.8086, 0.7221, 0.5342], ["N", 0.6474, 0.1123, 0.0934], ["O", 0.3046, 0.8068, 0.3531], ["O", 0.5834, 0.6279, 0.5987], ["O", 0.0147, 0.0975, 0.1472], ["O", 0.5146, 0.2813, 0.2253], ["Hf", 0.0902, 0.2116, 0.2683], ["La", 0.9794, 0.2856, 0.5191], ["Hf", 0.6532, 0.4738, 0.508], ["La", 0.8527, 0.9006, 0.8624], ["O", 0.352, 0.9049, 0.815], ["N", 0.147, 0.6044, 0.0724], ["O", 0.3548, 0.4137, 0.1045], ["O", 0.7912, 0.7894, 0.218], ["N", 0.6582, 0.2801, 0.8756], ["N", 0.4988, 0.4685, 0.4153], ["O", 0.1198, 0.8682, 0.2144], ["O", 0.5007, 0.4909, 0.8379], ["N", 0.573, 0.7977, 0.1051], ["Hf", 0.4691, 0.4577, 0.2377], ["Hf", 0.6183, 0.6078, 0.7761], ["Hf", 0.4288, 0.812, 0.2235], ["La", 0.9397, 0.9273, 0.2692], ["N", 0.7273, 0.0082, 0.3182], ["O", 0.9534, 0.9909, 0.6819], ["O", 0.2732, 0.1594, 0.1556], ["O", 0.4317, 0.9146, 0.5304], ["N", 0.5099, 0.1125, 0.7379], ["O", 0.8213, 0.2836, 0.1413], ["Hf", 0.8667, 0.0197, 0.5318], ["Hf", 0.5869, 0.1171, 0.92], ["O", 0.8331, 0.9575, 0.0674], ["Hf", 0.2574, 0.2797, 0.0178], ["O", 0.3335, 0.8072, 0.0593], ["La", 0.415, 0.6745, 0.4773], ["La", 0.1592, 0.7901, 0.7724], ["O", 0.802, 0.1852, 0.604], ["O", 0.2066, 0.0399, 0.6872], ["O", 0.507, 0.73, 0.8399], ["O", 0.7592, 0.5048, 0.6783]]}, "structure_after_r2scan": {"lattice_angstrom": [[11.068, 0.119, 0.128], [0.119, 11.525, -0.151], [0.128, -0.151, 11.679]], "sites_fractional": [["Hf", 0.1257, 0.5765, 0.5523], ["Hf", 0.5681, 0.9639, 0.4116], ["Hf", 0.8536, 0.1386, 0.0637], ["La", 0.3396, 0.5892, 0.9933], ["La", 0.3521, 0.3129, 0.4929], ["O", 0.2106, 0.2144, 0.3846], ["N", 0.3323, 0.2911, 0.7046], ["Hf", 0.456, 0.1247, 0.1504], ["O", 0.6117, 0.5229, 0.1716], ["O", 0.7817, 0.3648, 0.4313], ["N", 0.1507, 0.4033, 0.5644], ["N", 0.8894, 0.1355, 0.8966], ["O", 0.0424, 0.2619, 0.7291], ["Hf", 0.6811, 0.9407, 0.1624], ["O", 0.1196, 0.3492, 0.1171], ["O", 0.5338, 0.1459, 0.4585], ["O", 0.9345, 0.4654, 0.889], ["O", 0.2466, 0.5781, 0.4214], ["La", 0.8292, 0.3092, 0.7664], ["N", 0.7375, 0.584, 0.3836], ["La", 0.1892, 0.9791, 0.0543], ["O", 0.9184, 0.8523, 0.4679], ["Hf", 0.6715, 0.6841, 0.2486], ["N", 0.4684, 0.9909, 0.2521], ["Hf", 0.0567, 0.0978, 0.8054], ["O", 0.7245, 0.5859, 0.9008], ["La", 0.1519, 0.6778, 0.2603], ["Hf", 0.4834, 0.8645, 0.9625], ["N", 0.5591, 0.7859, 0.3471], ["O", 0.1936, 0.4222, 0.9163], ["O", 0.6381, 0.9461, 0.8847], ["O", 0.9972, 0.5817, 0.4084], ["N", 0.1924, 0.1537, 0.91], ["La", 0.5463, 0.885, 0.6947], ["N", 0.6838, 0.9724, 0.5631], ["La", 0.6862, 0.2246, 0.3032], ["Hf", 0.8793, 0.6066, 0.7945], ["O", 0.1976, 0.5713, 0.7222], ["O", 0.4246, 0.2452, 0.9199], ["O", 0.0773, 0.9407, 0.8954], ["Hf", 0.1805, 0.3859, 0.7354], ["O", 0.3845, 0.628, 0.2156], ["O", 0.196, 0.7674, 0.5783], ["O", 0.9083, 0.5182, 0.1558], ["Hf", 0.0466, 0.4854, 0.0328], ["Hf", 0.8864, 0.4808, 0.3232], ["La", 0.2136, 0.9553, 0.4972], ["Hf", 0.3377, 0.0948, 0.8041], ["O", 0.5901, 0.3307, 0.6203], ["N", 0.0084, 0.0691, 0.4531], ["Hf", 0.6288, 0.1466, 0.6016], ["O", 0.7506, 0.741, 0.7404], ["O", 0.9957, 0.3343, 0.3231], ["N", 0.4303, 0.0409, 0.9895], ["O", 0.9681, 0.6275, 0.6429], ["O", 0.9757, 0.7261, 0.8658], ["La", 0.7247, 0.4319, 0.0259], ["Hf", 0.4982, 0.3285, 0.7789], ["La", 0.8126, 0.7083, 0.5335], ["N", 0.6485, 0.1128, 0.0925], ["O", 0.2922, 0.8151, 0.3474], ["O", 0.575, 0.6303, 0.5975], ["O", 0.0119, 0.1121, 0.162], ["O", 0.4961, 0.2818, 0.2317], ["Hf", 0.1148, 0.2297, 0.2419], ["La", 0.0038, 0.2637, 0.5097], ["Hf", 0.6459, 0.4743, 0.5054], ["La", 0.8558, 0.8951, 0.8775], ["O", 0.3568, 0.9144, 0.812], ["N", 0.1507, 0.6133, 0.0679], ["O", 0.3706, 0.4188, 0.09], ["O", 0.7962, 0.7955, 0.2246], ["N", 0.6578, 0.2886, 0.8783], ["N", 0.4941, 0.4595, 0.4134], ["O", 0.1104, 0.8687, 0.2016], ["O", 0.4867, 0.4938, 0.8268], ["N", 0.5774, 0.7989, 0.1025], ["Hf", 0.4608, 0.4632, 0.2366], ["Hf", 0.6099, 0.6078, 0.7713], ["Hf", 0.4225, 0.8163, 0.2192], ["La", 0.9407, 0.9422, 0.2852], ["N", 0.7224, 0.0212, 0.3154], ["O", 0.9562, 0.9671, 0.7037], ["O", 0.2714, 0.1728, 0.1444], ["O", 0.4307, 0.9114, 0.5297], ["N", 0.524, 0.1099, 0.7398], ["O", 0.8098, 0.292, 0.145], ["Hf", 0.8785, 0.0013, 0.5579], ["Hf", 0.5903, 0.1211, 0.9192], ["O", 0.8418, 0.9627, 0.076], ["Hf", 0.2651, 0.2888, 0.0057], ["O", 0.3355, 0.8132, 0.0569], ["La", 0.4056, 0.6878, 0.4717], ["La", 0.1619, 0.7849, 0.7709], ["O", 0.8124, 0.1741, 0.608], ["O", 0.2044, 0.0465, 0.6891], ["O", 0.4984, 0.7308, 0.8428], ["O", 0.7554, 0.5034, 0.6801]]}, "run_times": ["r²SCAN and HSE06 on the channel's crystal in our DFT code (4 atoms): 11 s on 16 vCPUs (Intel Xeon).", "melt, quench and vibrations of the glass with PET-MAD, 6 runs (98 atoms): 682 to 764 s each on 4 vCPUs (Intel Xeon).", "r²SCAN relaxation of the glass in our DFT code, 6 runs (98 atoms): 229 to 526 s each on 16 vCPUs (Intel Xeon).", "levels of the glass in our DFT code, once with HSE06 and twice with dielectric-dependent PBE0, 6 runs (98 atoms): 646 to 1,041 s each on 16 vCPUs (Intel Xeon).", "melt and quench of the insulator on the channel with PET-MAD, 10 runs (278 atoms): 1,190 to 1,556 s each on 16 vCPUs (AMD EPYC).", "r²SCAN relaxation of the stack in our DFT code, 10 runs (368 atoms): 629 to 1,324 s each on 16 vCPUs (AMD EPYC, Intel Xeon)."]}